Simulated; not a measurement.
{"formula": "AgAlS2", "space_group": "P3m1", "property": "core-level binding energy in X-ray photoemission", "of": {"line": "Al 2p3/2"}, "method": {"name": "HSE06 without the valence electrons' spin–orbit coupling, with a core electron taken out of one atom in a supercell of 36 atoms, and the valence electrons relaxed (ΔSCF)", "program": "dft", "known_error": "In our tests without moments, this calculation in HSE06 missed 25 measured lines of B to Ti by 0.45 eV on average, mostly on the low side."}, "notes": ["The hole leaves the supercell charged. The DFT code adds 0.35 eV for its periodic images, with the electrons' permittivity of 6.5 to 7.5 that it gives in r²SCAN.", "Counted from the valence band's top, an energy tells as much of that top as of the atom's charge, and a spectrum that is counted from the Fermi level would lie higher.", "The energies are the calculation's own, with no measured line to set their scale. In the supercell, the DFT code's search for a lower state of the electrons was off. Satellites, vibrations and surfaces are left out.", "The remaining notes are on the crystal's structure and ground state.", "The measured crystal that matches it was made under high pressure, and may be only metastable at normal pressure.", "A real form can lie above another if it is made at high pressure or temperature. DFT can also misrank two forms, as r²SCAN puts rutile above anatase, and hcp Co above bcc.", "r²SCAN puts Cu's and Ag's filled d levels too high, so such a compound's gap is typically 0.6 to 1.1 eV too narrow, and can close."], "values": {"binding_energy_from_the_valence_band_top_eV": 72.77, "counted_from": "the valence band's top"}, "structure": {"cell": {"a": 3.517, "c": 6.852}, "sites": [["Ag", "1a", 0, 0, 0], ["Al", "1b", "1/3", "2/3", 0.4652], ["S", "1a", 0, 0, 0.6462], ["S", "1c", "2/3", "1/3", 0.2614]], "relaxed_in": "r²SCAN", "starting_structure": "a measured one from the Crystallography Open Database"}, "ground_state": {"method": "r²SCAN", "program": "dft", "energy_above_hull_meV_per_atom": 74, "magnetic_order": "none"}, "notes_on_the_results": {"notes": ["The same calculation in plain r²SCAN gives 74.65 eV. Part of that difference is the core's own, and alike in all of the element's crystals.", "The energies include +0.08 eV, by which a finer search of the k-points moves their zero in the ground state's own functional.", "The remaining notes are on the crystal's structure and ground state.", "The crystal lies 74 meV per atom above another structure of this formula, a measured one (COD 1509153) in space group I-42d."]}, "run_times": {"this_property": ["HSE06 single point (4 atoms, 81 k-points): 8 s on 16 vCPUs (AMD EPYC).", "r²SCAN DFPT permittivity and Born charges with their ground state (4 atoms, 320 k-points, further k-points of its own for the field's response): 20 s on 4 vCPUs (AMD EPYC).", "pydefect, image-charge correction: 2 s on 4 vCPUs (Intel Xeon).", "HSE06 ΔSCF core-level binding energy from a ground state and a spin-polarised core-hole run (36 atoms, 9 k-points): 3.3 min on 16 vCPUs (AMD EPYC).", "r²SCAN single point (4 atoms, 81 k-points): 7 s on 4 vCPUs (AMD EPYC).", "r²SCAN ΔSCF core-level binding energy from a ground state and a spin-polarised core-hole run (36 atoms, 9 k-points): 23 s on 16 vCPUs (AMD EPYC).", "Together these used 62 vCPU-minutes."]}}